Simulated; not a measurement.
{"formula": "LiTiCoH6", "space_group": "F-43m", "property": "Bader charges", "method": {"name": "r²SCAN, with Bader's analysis of the density", "program": "our DFT code", "known_error": "In our tests on over 100 crystals, our DFT code's and VASP's mean charges of an element differed by 0.01 e in the median, and by about 0.3 e at most, in perchlorates, where our DFT code's match a calculation with all the electrons."}, "notes": ["A Bader charge is not an oxidation state: in a salt it's usually smaller, and in an alloy it also counts how the atoms share the space.", "Our own script averages the atoms' charges, and gives any maximum of the density on a bond between two like atoms of a non-metal or metalloid to those atoms.", "The remaining notes are on the crystal's structure and ground state.", "r²SCAN can choose the wrong magnetic order, or give one to a crystal that really has none.", "r²SCAN puts the magnetic metals Cr, Fe and Co too low in energy beside many of their compounds, so this crystal's energy above the hull may be too high."], "caution": "The crystal's structure or ground state is in some doubt; see the notes after the results.", "values": {"mean_charges_e": {"Li": 0.89, "Ti": 1.58, "Co": 0.14, "H": -0.43}, "mean_basin_volumes_Å3": {"Li": 3.2, "Ti": 10.3, "Co": 10.6, "H": 6.0}}, "structure": {"cell": {"a": 6.21}, "sites": [["Li", "4a", 0, 0, 0], ["Ti", "4b", 0.5, 0.5, 0.5], ["Co", "4c", 0.25, 0.25, 0.25], ["H", "24g", 0.4989, 0.25, 0.25]], "relaxed_in": "r²SCAN", "starting_structure": "a calculated one, made by putting other elements into a structure from the Materials Project or the Crystallography Open Database and relaxing it with the learned potential PET-OMat"}, "ground_state": {"method": "r²SCAN", "program": "our DFT code", "energy_above_hull_meV_per_atom": 46, "magnetic_order": "ferromagnetic"}, "notes_on_the_results": {"notes": ["The remaining notes are on the crystal's structure and ground state.", "Calculated moments can open a gap as narrow as this crystal's in one that is really a metal, as r²SCAN's do in TaSe₂, though a real gap may also be wider."]}, "run_times": {"this_property": ["Our DFT code, r²SCAN single point with Bader charges (9 atoms, 9×9×9 k-mesh, spin-polarised): 24 s on 4 vCPUs (Intel Xeon)."]}}